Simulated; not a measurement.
{"formula": "ScMgPd2Al4", "space_group": "Amm2", "property": "orbital make-up of the electronic states", "method": {"name": "r²SCAN, with Löwdin's projections of the states", "program": "our DFT code", "known_error": "In our tests on 61 crystals, our DFT code and VASP agreed within 0.05 eV on a centre and 1 point on a share nine times in ten, but another choice of orbitals often changes a share by 10 to 60% of itself, and typically moves a centre by 0.1 eV, or by 0.3 for an early metal's d and 0.7 for a metal's p."}, "notes": ["Our DFT code projects the states on free atoms' orbitals, made orthogonal by Löwdin's method, and our own script averages over energy, so counts and shares are approximate.", "A shell's centre is the mean energy of the middle 80% of its filled states, over all its element's atoms, and its marks are the means around their 10% and 90% points. Its count includes its share of the bonds, so a formally empty shell has one too.", "Energies are from the Fermi level, and states are counted down to −12 eV, or −17 for Sc 3d and Al 3p. A shell may have gaps between its marks, so its centre is a mean and needn't be a level. Weight in a distant band can pull a mark far out, and the centre too.", "Densities of states are of both spins, and are converged to about 5%, except beside narrow peaks and in dips. Those at the Fermi level are averaged over about 0.1 eV, so beside a steep edge they take in its tail.", "The rest of the states lies in shells that aren't named, such as most elements' outer s, or in no orbital, as between the atoms. Most metals' empty p shells aren't projected on, so their neighbours' counts and shares take in part of that weight.", "The d shell of Sc is wide enough to take in part of the neighbours' states, so its weight in the filled states and at the Fermi level can be too high."], "values": {"filled_shells": {"Sc 3d": {"electrons_per_atom": 1.8, "centre_eV": -2.0, "lower_mark_eV": -5.5, "upper_mark_eV": -0.2}, "Pd 4d": {"electrons_per_atom": 9.3, "centre_eV": -4.22, "lower_mark_eV": -5.5, "upper_mark_eV": -2.8}, "Al 3p": {"electrons_per_atom": 2.4, "centre_eV": -3.19, "lower_mark_eV": -6.8, "upper_mark_eV": -0.6}}, "states_at_the_fermi_level_per_eV_per_atom": 0.35, "mean_states_per_eV_per_atom_in_ranges_from_the_fermi_level": {"−1.5 to 0 eV": 0.43, "−0.3 to 0 eV": 0.38, "0 to 0.3 eV": 0.36, "0 to 1.5 eV": 0.33}, "shares_at_the_fermi_level_percent": {"Al 3p": 46, "Sc 3d": 27, "Pd 4d": 9, "the rest": 18}, "states_at_the_fermi_level_per_eV_per_atom_of_its_element": {"Sc 3d": 0.77, "Pd 4d": 0.12, "Al 3p": 0.33}}, "structure": {"cell": {"a": 6.957, "b": 4.144, "c": 9.542}, "sites": [["Sc", "2a", 0, 0, 0], ["Mg", "2b", 0.5, 0, 0.1401], ["Pd", "2a", 0, 0, 0.2817], ["Pd", "2b", 0.5, 0, 0.8596], ["Al", "4c", 0.1984, 0, 0.7102], ["Al", "4c", 0.3025, 0, 0.4262]], "relaxed_in": "r²SCAN", "starting_structure": "a calculated one from the Open Quantum Materials Database"}, "ground_state": {"method": "r²SCAN", "program": "our DFT code", "energy_above_hull_meV_per_atom": 29, "magnetic_order": "none"}, "notes_on_the_results": {"notes": ["Within 1.5 eV of the Fermi level the density of states, per eV and atom and averaged over about 0.1 eV, is highest (0.56) at the upper end of that range. Within 1.5 eV of the Fermi level it is lowest (0.23) at +1.10 eV."]}, "run_times": {"this_property": ["Our DFT code, r²SCAN single point with density of states (8 atoms, 405 k-points, 2,890-point k-mesh for the density of states): 30 s on 16 vCPUs (AMD EPYC)."]}}